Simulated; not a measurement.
{"formula": "Na2TlFeF6", "space_group": "R3", "property": "refractive index and optical absorption", "method": {"name": "r²SCAN+U by independent particles, moved to HSE06's gap, without excitons, local fields, phonons or spin–orbit coupling", "program": "dft", "known_error": "We have no test on magnets, and in our tests on 54 other crystals with direct gaps over 1.2 eV, it missed the refractive index measured below the gap by 3% on average."}, "notes": ["In a magnet one shift for all transitions is crude, and those within an ion's own shell, which colour many such crystals, are missing. If p, d or f levels of Tl form a band edge, spin–orbit coupling mixes them, which can brighten a weak or forbidden transition, though not one that parity forbids.", "The onsets share the error of HSE06's gap. In our tests on 44 magnetic insulators of 3d metals, HSE06 missed the measured gap, mostly an edge of absorption, by 0.7 eV on average, and was usually too wide.", "The remaining notes are on the crystal's structure and ground state.", "In our tests on five chlorides and bromides, the gap in r²SCAN with a U was up to 1.5 eV too narrow. We have tested no fluoride, whose gap may be several eV too narrow.", "r²SCAN+U can choose the wrong magnetic order, or give one to a crystal that really has none."], "caution": "Some of these results are doubtful; see the notes after them.", "structure": {"cell": {"a": 5.758, "c": 15.728}, "sites": [["Na", "3a", 0, 0, 0], ["Na", "3a", 0, 0, 0.4776], ["Tl", "3a", 0, 0, 0.2115], ["Fe", "3a", 0, 0, 0.6776], ["F", "9b", 0.0438, 0.5994, 0.2638], ["F", "9b", 0.0521, 0.3684, 0.4063]], "relaxed_in": "r²SCAN+U (U = 2.5 eV on Fe)", "starting_structure": "a calculated one from the Alexandria database"}, "values": {"refractive_index_at_long_wavelengths": 1.58, "electronic_permittivity": 2.5, "refractive_index_at_589_nm": 1.61, "birefringence_at_long_wavelengths": 0.003, "birefringence_at_589_nm": 0.001, "abbe_number": 31, "onset_of_direct_absorption_at_1_per_μm_eV": 4.2, "onset_above_band_gap_eV": 0.02, "onset_of_direct_absorption_at_10_per_μm_eV": 4.26, "direct_absorption_at_589_nm_per_μm": 0, "efficiency_of_an_ideal_solar_cell_0.5_μm_thick_by_direct_absorption_percent": 0.0}, "ground_state": {"method": "r²SCAN+U", "program": "dft", "energy_above_hull_meV_per_atom": 55, "magnetic_order": "antiferromagnetic", "kind_of_order_is_decided_in_this_method": false}, "notes_on_the_results": {"notes": ["Every transition is moved up by 0.93 eV, which makes the least direct gap 4.19 eV, as in HSE06. That is also its band gap, to within 0.02 eV.", "The transition across r²SCAN+U's least direct gap is weak: its Kane energy 2|p|²/m is 0.14 eV, as a mean over polarisations (0.11 across c and 0.21 along c). That is summed over the 3 transitions within about 0.03 eV of the lowest. The first transition at that point whose mean Kane energy is 1 eV or more lies 2.68 eV higher. But absorption is strong just above that gap, so the transition across the least direct gap doesn't describe the edge.", "The polarisations' onsets lie close together: their spread, from where one reaches 1 per μm to where all do, is 0.02 eV.", "Up to 11 eV, the mean ε₂, smoothed by 0.1 eV, has 6 peaks, of which the lowest in energy and the most prominent are 0.62 at 4.3 eV, 0.59 at 5.3 eV, 3.1 at 7.6 eV and 3.3 at 8.4 eV.", "The order of its spins splits polarisations that the given structure makes alike, so the spread of the onsets is unsure, and the birefringence may owe something to that order.", "The remaining notes are on the crystal's structure and ground state.", "The magnetic order is undecided, since the lowest states are too close to rank with confidence.", "The gap depends on the order: in r²SCAN+U and on the same k-points, another state, with a net moment of 5.0 μB per formula unit, has a gap that is 0.14 eV narrower."]}, "run_times": {"this_property": ["HSE06 single point with band energies (20 atoms, 18 k-points, bands at 7 k-points, spin-polarised): 70 s on 16 vCPUs (Intel Xeon).", "r²SCAN+U single point with independent-particle optics (20 atoms, 200 k-points, 163 bands, k·p interpolation between the k-points, spin-polarised): 4.4 min on 16 vCPUs (Intel Xeon).", "r²SCAN+U single point with independent-particle optics (20 atoms, 200 k-points, 1 k-point for the optics, 43 empty bands, spin-polarised): 2.7 min on 16 vCPUs (Intel Xeon).", "Together these used 2.2 vCPU-hours."]}}